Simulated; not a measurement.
{"title": "Selective deposition: binding and first reactions of TaCl₅ [tantalum pentachloride] on amorphous Si₃N₄ with 4.3 NH₂ and 4.3 NH per nm²", "notation": "A star marks what is bound to the surface.", "series": [{"series": "Selective deposition: TaCl₅ [tantalum pentachloride] on each surface", "what_changes": "the surface"}, {"series": "Selective deposition: each precursor on amorphous Si₃N₄ with 4.3 NH₂ and 4.3 NH per nm²", "what_changes": "the precursor"}], "method": {"slab": "The slab was cut from a glass that learned NEP potentials quenched from the melt, and that r²SCAN+rVV10 relaxed to zero stress. Its lower part is held, and the cut bonds there are capped with H. The learned PET-MAD-S 1.6 annealed both the glass and the slab's top, and r²SCAN+rVV10 then chose among several forms. For this record DFT relaxed all but the 39 held atoms of the slab's 105 (Si₃₁N₄₆H₂₈), in a periodic cell of 10.73 by 10.87 Å at 87° (1.16 nm²) that is 30 Å high.", "dft": "Plane-wave PAW DFT, with a cutoff of 510 eV (around which the plane waves fade out), the Γ point alone, Gaussian smearing of 0.01 eV and a dipole correction. Each gas is one molecule in a box, at the same cutoff. Structures were converged on r²SCAN+rVV10's own forces, to 0.03 eV/Å unless a doubt says otherwise, by our optimiser, in which a learned potential only chooses the next point. Each energy is then a single point with a search for lower electronic states, magnetic ones included. The values in HSE06-D3(BJ), optB88-vdW, rev-vdW-DF2 and ωB97M-V are such single points on r²SCAN+rVV10's structures, and not those methods' own minima or saddles.", "search_for_poses": "Poses of the whole molecule were proposed by the learned potential PET-MAD-S 1.6.0 and another learned potential, from 208 starts and by brief heating. DFT relaxed 7 of the lowest. The bound state is the lowest that stayed whole, of those and of the reactions' own starts, and a lower one may exist.", "search_for_reactions": "The sorts of reaction were chosen by rule, from the molecule's groups and the face's sites. Each was searched with the potential PET-MAD (PET-MAD-S 1.6, learned from r²SCAN without spin), with D3(BJ) added, from many docked starts at a few sites of each kind and from the lowest poses, by climbing from half-made bonds and by driving them. A second search with a learned potential proposed further paths. DFT followed the likeliest paths of the likeliest sorts, going by their tops and by how firmly their products are held. A product is its own path's, and a lower one may lie at another site. A saddle has a negative curvature in DFT, and was followed down on both sides. No barrier was searched for between the gas, the bound state and a path's own start. A lower path, or another reaction altogether, may exist.", "warnings": "The optimiser's points go through the program's interface for dynamics, which can warn of a trajectory's energy whenever the search jumps to an unrelated structure. A real change of electronic state at a given structure shows against its single point, and is then listed as a doubt.", "states": "All of these are r²SCAN+rVV10's, unless a key names another method. An atom's number is its place in the cell, and a bonded neighbour is any atom within about 1.3 times the sum of the covalent radii, which at a saddle can be a mere contact. Energies count from the surface before the step, with any arriving gas far away. An imaginary wavenumber is from DFT's curvature along a direction that the optimiser's model gave, so its size is a lower limit. A slab's gap and edges are those of the whole thin slab at its k-points, surface states and underside included, so they aren't the material's own. Where a molecule has no bound empty level, its LUMO is a state of its box. The dipole is the whole cell's, and is positive where its positive end is on top. Lists of vibrations hold the other atoms still, and so can give a smaller imaginary one. Positions are those of the molecule and the atoms that hold it, with the vacuum along +z."}, "known_errors": ["This method's transition states missed our check against measurements: r²SCAN+rVV10 put 18 of 19, mostly of small molecules on silicon and metals, lower against the gas than experiments do, and was off by 0.38 eV on average (76% of their mean size, or 3.7 decades in a rate at 250 °C), and rev-vdW-DF2 by 0.30 eV (59%). A second check judged r²SCAN+rVV10's mean errors by pass marks that we fixed beforehand. Its measurements are mostly of small molecules, and its desorptions mostly of weakly bound ones, near 200 K. The 55 free-energy barriers to desorption from metals were 22% off, mostly too high, which passes, but is no better than guessing one value for all (rev-vdW-DF2 was 30% off, mostly too low, and misses). Without Au and Ag r²SCAN+rVV10's error is 32%, which would miss. The 31 on bare oxides and graphite were 18% off, which passes (rev-vdW-DF2 was 29% off, and misses). The 20 prefactors of desorption were 1.5 decades off, mostly too high, which only just passes, but is no better than guessing one value for all. The 16 free-energy barriers to a first reaction on metals were 26% off, mostly too low, which misses (rev-vdW-DF2 was 26% off, mostly too low, and misses). The 14 free-energy barriers to a layer's decomposition on metals were 51% off, mostly too high, which misses, and is no better than guessing one value for all (rev-vdW-DF2 was 50% off, and misses). The worst was four times too high, in a perfect layer that left its fragments no free site, and 3 more layers gave no value. The 10 chances that a precursor reacts at a collision were 4.2 decades off, too high in 8, which misses, and is no better than guessing one value for all (rev-vdW-DF2 was 4.0 decades off, too high in 8, and misses). About half of those references are our estimates from the dose that saturates a face, whereas the calculation is for its best site. The 12 chances that H₂ or CH₄ reacts at a collision with a metal were 1.6 decades off, too high in 12, which passes (rev-vdW-DF2 was 1.0 decades off, too high in 10, and passes). The 43 full layers' densities were 27% off, which misses. On metals the outcome was right for 42 of 43 molecules that react on heating, and 18 of 27 that leave whole, which misses. Another 5 of its slowest cases hadn't ended. No rate was checked for a precursor of Mo, Ru or Hf, on a native oxide, or for any precursor on a layer.", "In r²SCAN+rVV10, 39 bound states moved by 0.02 eV on average (1% of the binding), and by 0.2 eV at most. The tops of 34 fastest reactions moved by 0.11 eV (11% of the barrier): four were lower by 0.1 to 0.5 eV, and three were higher, the worst by 0.8 and 1.2 eV. Once a slower reaction's top fell by 0.5 eV, which made it the fastest. Both searches share their potentials and their rules for sites, so they can miss the same path.", "Outside the rates, energies are electronic ones, extrapolated to no smearing, with no zero-point, thermal or entropy terms and no spin–orbit coupling. They hold for this slab and coverage, and the slab's size wasn't varied for this case.", "The face is one ideal slab, without steps, defects or impurities other than any that its description names, and it carries one such molecule in each cell.", "These are calculated steps on ideal slabs, and no forecast of whether or where a film grows, even where the methods agree. A rule that we built on such steps called 22 of 50 published cases of selective deposition rightly (44%), where always saying “no selectivity” gets 25.", "The Si₃N₄ slab isn't in its lowest form. The values here count from the slab as it was prepared, unless they say otherwise."], "doubts": ["This is one patch of 1.2 nm² of one glass, whose sites differ from each other and from other patches'. Its top has tetrahedra that share an edge, which may be unusually reactive.", "Some of these results are doubtful; see the notes after them."], "binding": {"value": {"quantity": "adsorption energy, which is negative where it binds. With its sign turned it's the barrier to desorption, if none lies in the way of adsorption", "eV": {"r²SCAN+rVV10": -1.99, "HSE06-D3(BJ)": -2.29, "optB88-vdW": -1.99, "rev-vdW-DF2": -1.79, "ωB97M-V": -2.1}, "agreement": "The slab's 5 methods with dispersion agree on the sign, and span 0.50 eV, or 25% of r²SCAN+rVV10's value."}, "relaxed_poses_above_the_lowest_in_r²SCAN+rVV10_eV": "0.00, 0.00, 0.24, 0.29, 0.29, 0.42, 0.61. These are the relaxations' own energies, before any search for a lower magnetic state.", "held_by": "1 bond between its Ta and the face's N and 4 hydrogen bonds between its Cl and the face's H", "shortest_distances_Å": {"its Ta to the face's N": 2.02, "its Cl to the face's H": 2.18}, "its_most_stretched_bond": "Ta–Cl, by 8%", "states": {"the surface alone": {"bonded_neighbours_Å": {"N94": "H95 1.01, H96 1.01, Si62 1.71", "H95": "N94 1.01"}, "bader_charges_e": {"N94": -1.61, "H95": 0.39}, "gap_eV": {"r²SCAN+rVV10": 3.77, "HSE06-D3(BJ)": 4.4}, "band_edges_from_the_vacuum_eV": {"r²SCAN+rVV10": {"highest_filled": -4.53, "lowest_empty": -0.76}, "HSE06-D3(BJ)": {"highest_filled": -5.15, "lowest_empty": -0.75}}, "dipole_e_Å": 0.48}, "the free molecule": {"bonded_neighbours_Å": {"Ta106": "Cl107 2.27, Cl109 2.27, Cl108 2.27, Cl111 2.32, Cl110 2.32"}, "bader_charges_e": {"Ta106": 2.56}, "homo_lumo_gap_eV": {"r²SCAN+rVV10": 3.79, "HSE06-D3(BJ)": 4.69}}, "the bound molecule": {"bonded_neighbours_Å": {"N94": "H95 1.02, Si62 1.73, Ta106 2.02", "H95": "N94 1.02", "Ta106": "N94 2.02, Cl108 2.31, Cl107 2.34, Cl110 2.36, Cl111 2.43, Cl109 2.45"}, "bader_charges_e": {"N94": -1.69, "H95": 0.39, "Ta106": 2.67, "sum over the atoms from the gas": -0.36}, "gap_eV": {"r²SCAN+rVV10": 2.03, "HSE06-D3(BJ)": 2.98}, "dipole_e_Å": -0.72}}, "vibrations": {"method": "r²SCAN+rVV10, harmonic, with imaginary wavenumbers written as negative", "moving_atoms": "H4Cl5N2Ta", "zero_point_energy_less_the_reactants_eV": 0.04, "wavenumbers_per_cm": [3440, 3399, 3314, 2439, 1628, 1594, 1497, 1081, 978, 848, 789, 640, 575, 459, 442, 404, 368, 349, 345, 315, 290, 261, 236, 184, 172, 168, 158, 135, 126, 113, 79, 70, 68, 46, 42, 28]}, "positions_Å": "Si62 6.44 1.82 12.54; N94 6.36 3.03 13.77; H95 6.75 3.89 13.38; Ta106 5.84 3.33 15.70; Cl107 5.28 3.95 17.88; Cl108 4.08 1.84 15.53; Cl109 7.72 4.89 15.85; Cl110 7.27 1.58 16.40; Cl111 4.55 5.22 14.89"}, "reactions": [{"sort": "exchange of its Cl with the face's N–H", "equation": "N–H* + TaCl₅ → N–TaCl₄* + HCl", "reacting_bonds": {"where_the_path's_search_began": "at an NH₂ bonded to one Si, with the proton brought to an NH₂ bonded to one Si", "bonds_to_form": ["Ta106–N103"], "bonds_to_break": ["N103–H104", "Ta106–Cl108"], "pairs_that_the_search_drew_together": ["H104–Cl108", "H104–N97"]}, "outcome": "Two saddles were found on the path.", "values": [{"quantity": "barrier, from the bound molecule to the highest saddle", "eV": {"r²SCAN+rVV10": 0.95, "HSE06-D3(BJ)": 1.04, "optB88-vdW": 0.97, "rev-vdW-DF2": 0.89, "ωB97M-V": 1.08}, "agreement": "The slab's 5 methods with dispersion span 0.19 eV, or 20% of r²SCAN+rVV10's value."}, {"quantity": "energy of the highest saddle, from the reactants apart", "eV": {"r²SCAN+rVV10": -1.05, "HSE06-D3(BJ)": -1.25, "optB88-vdW": -1.03, "rev-vdW-DF2": -0.9, "ωB97M-V": -1.01}, "agreement": "The slab's 5 methods with dispersion agree on the sign, and span 0.35 eV, or 33% of r²SCAN+rVV10's value."}, {"quantity": "reaction energy with all the products on the surface, from the reactants apart", "eV": {"r²SCAN+rVV10": -1.47, "HSE06-D3(BJ)": -1.81, "optB88-vdW": -1.54, "rev-vdW-DF2": -1.39, "ωB97M-V": -1.44}, "agreement": "The slab's 5 methods with dispersion agree on the sign, and span 0.42 eV, or 29% of r²SCAN+rVV10's value."}, {"quantity": "reaction energy with the by-product in the gas, from the reactants apart", "eV": {"r²SCAN+rVV10": -0.7, "HSE06-D3(BJ)": -1.05, "optB88-vdW": -0.73, "rev-vdW-DF2": -0.61, "ωB97M-V": -0.97}, "agreement": "The slab's 5 methods with dispersion agree on the sign, and span 0.44 eV, or 63% of r²SCAN+rVV10's value."}, {"quantity": "desorption energy of the by-product, which includes the surface's relaxation afterwards, with no barrier searched for", "eV": {"r²SCAN+rVV10": 0.77, "HSE06-D3(BJ)": 0.75, "optB88-vdW": 0.81, "rev-vdW-DF2": 0.78, "ωB97M-V": 0.48}, "agreement": "The slab's 5 methods with dispersion agree on the sign, and span 0.33 eV, or 43% of r²SCAN+rVV10's value."}], "states": [{"state": "the path's start", "is": "a minimum", "energy_eV": -1.55, "lengths_Å": {"Ta106–N103": 2.34, "N103–H104": 1.03, "Ta106–Cl108": 2.35, "H104–Cl108": 2.8, "H104–N97": 2.2}, "bonded_neighbours_Å": {"N97": "H98 1.01, H99 1.01, Si63 1.74", "N103": "H105 1.02, H104 1.03, Si71 1.80, Ta106 2.34", "H104": "N103 1.03", "Ta106": "Cl109 2.28, Cl111 2.32, Cl107 2.34, Cl108 2.35, Cl110 2.36, N103 2.34", "Cl108": "Ta106 2.35"}, "bader_charges_e": {"N97": -1.56, "N103": -1.55, "H104": 0.43, "Ta106": 2.64, "Cl108": -0.57, "sum over the atoms from the gas": -0.15}, "gap_eV": {"r²SCAN+rVV10": 1.57, "HSE06-D3(BJ)": 2.5}, "dipole_e_Å": -0.38}, {"state": "saddle 1", "is": "a saddle", "energy_eV": -1.05, "lengths_Å": {"Ta106–N103": 2.16, "N103–H104": 1.38, "Ta106–Cl108": 2.4, "H104–Cl108": 2.71, "H104–N97": 1.28}, "angles_deg": {"H104–N103–Ta106": 103, "Cl108–Ta106–N103": 83}, "imaginary_wavenumber_per_cm": 1100, "bonded_neighbours_Å": {"N97": "H98 1.02, H99 1.02, H104 1.28, Si63 1.80", "N103": "H105 1.02, Si71 1.74, Ta106 2.16", "H104": "N97 1.28", "Ta106": "N103 2.16, Cl109 2.30, Cl107 2.32, Cl111 2.33, Cl108 2.40, Cl110 2.40", "Cl108": "Ta106 2.40"}, "bader_charges_e": {"N97": -1.46, "N103": -1.7, "H104": 0.49, "Ta106": 2.67, "Cl108": -0.62}, "gap_eV": {"r²SCAN+rVV10": 2.19, "HSE06-D3(BJ)": 3.12}, "dipole_e_Å": -0.81}, {"state": "intermediate 1", "is": "a minimum", "energy_eV": -1.55, "lengths_Å": {"Ta106–N103": 2.02, "N103–H104": 3.06, "Ta106–Cl108": 2.51, "H104–Cl108": 2.07, "H104–N97": 1.04}, "bonded_neighbours_Å": {"N97": "H98 1.02, H99 1.03, H104 1.04, Si63 1.86", "N103": "H105 1.02, Si71 1.70, Ta106 2.02", "H104": "N97 1.04", "Ta106": "N103 2.02, Cl107 2.31, Cl111 2.33, Cl109 2.33, Cl110 2.42, Cl108 2.51", "Cl108": "Ta106 2.51"}, "bader_charges_e": {"N97": -1.39, "N103": -1.72, "H104": 0.48, "Ta106": 2.68, "Cl108": -0.67}, "gap_eV": {"r²SCAN+rVV10": 2.54, "HSE06-D3(BJ)": 3.49}, "dipole_e_Å": -1.07}, {"state": "saddle 2", "is": "a saddle", "energy_eV": -1.07, "lengths_Å": {"Ta106–N103": 1.94, "N103–H104": 3.14, "Ta106–Cl108": 3.48, "H104–Cl108": 1.88, "H104–N97": 1.08}, "angles_deg": {"H104–N103–Ta106": 89, "Cl108–Ta106–N103": 74}, "imaginary_wavenumber_per_cm": 76, "bonded_neighbours_Å": {"N97": "H98 1.02, H99 1.03, H104 1.08, Si63 1.84", "N103": "H105 1.04, Si71 1.72, Ta106 1.94", "H104": "N97 1.08", "Ta106": "N103 1.94, Cl107 2.25, Cl109 2.31, Cl111 2.32, Cl110 2.41", "Cl108": "none"}, "bader_charges_e": {"N97": -1.43, "N103": -1.73, "H104": 0.5, "Ta106": 2.62, "Cl108": -0.74}, "gap_eV": {"r²SCAN+rVV10": 2.21, "HSE06-D3(BJ)": 3.15}, "dipole_e_Å": -0.83}, {"state": "the path's end", "is": "a minimum", "energy_eV": -1.47, "lengths_Å": {"Ta106–N103": 1.89, "N103–H104": 3.48, "Ta106–Cl108": 5.1, "H104–Cl108": 1.96, "H104–N97": 1.07}, "bonded_neighbours_Å": {"N97": "H98 1.02, H99 1.03, H104 1.07, Si63 1.86", "N103": "H105 1.07, Si71 1.74, Ta106 1.89", "H104": "N97 1.07", "Ta106": "N103 1.89, Cl109 2.27, Cl107 2.31, Cl111 2.31, Cl110 2.44", "Cl108": "none"}, "bader_charges_e": {"N97": -1.43, "N103": -1.7, "H104": 0.5, "Ta106": 2.6, "Cl108": -0.77}, "gap_eV": {"r²SCAN+rVV10": 2.16, "HSE06-D3(BJ)": 3.09}, "dipole_e_Å": -0.73}, {"state": "the surface after the step", "is": "a minimum", "lengths_Å": {"Ta106–N103": 1.97}, "bonded_neighbours_Å": {"N97": "H99 1.01, H98 1.01, Si63 1.73", "N103": "H105 1.01, Si71 1.71, Ta106 1.97", "Ta106": "N103 1.97, N70 2.34, Cl109 2.32, Cl111 2.33, Cl110 2.40, Cl107 2.42"}, "bader_charges_e": {"N97": -1.56, "N103": -1.66, "Ta106": 2.63}, "gap_eV": {"r²SCAN+rVV10": 2.09, "HSE06-D3(BJ)": 3.04}, "band_edges_from_the_vacuum_eV": {"r²SCAN+rVV10": {"highest_filled": -6.07, "lowest_empty": -3.99}, "HSE06-D3(BJ)": {"highest_filled": -6.71, "lowest_empty": -3.67}}, "dipole_e_Å": -0.48, "other_bonds_since_the_reactants": "N70–Ta106 formed"}, {"state": "the leaving gas", "is": "a molecule of HCl", "lengths_Å": {"H104–Cl108": 1.28}, "bonded_neighbours_Å": {"H104": "Cl108 1.28", "Cl108": "H104 1.28"}, "bader_charges_e": {"H104": 0.29, "Cl108": -0.29}, "homo_lumo_gap_eV": {"r²SCAN+rVV10": 7.77, "HSE06-D3(BJ)": 8.29}}], "vibrations_at_its_top": {"method": "r²SCAN+rVV10, harmonic, with imaginary wavenumbers written as negative", "moving_atoms": "H4Cl5N2Ta", "zero_point_energy_less_the_reactants_eV": -0.04, "wavenumbers_per_cm": [3535, 3475, 3438, 1638, 1597, 1526, 1098, 877, 867, 784, 729, 628, 578, 559, 439, 381, 354, 336, 306, 287, 280, 230, 178, 171, 167, 148, 139, 120, 108, 78, 75, 57, 28, 27, 12, -1072]}, "positions_Å": {"saddle 1": "Si63 1.44 4.20 12.28; Si71 1.31 1.42 13.23; N97 1.33 4.60 14.04; H98 0.67 5.32 14.32; H99 2.22 4.78 14.51; N103 0.89 2.09 14.78; H104 1.04 3.44 14.50; H105 -0.11 1.93 14.91; Ta106 1.59 1.95 16.83; Cl107 2.76 -0.02 16.48; Cl108 0.38 4.01 17.06; Cl109 2.25 2.13 19.03; Cl110 3.48 3.17 16.00; Cl111 -0.38 0.76 17.24", "the surface after the step": "Si63 1.43 4.24 12.37; N70 2.35 -0.06 13.38; Si71 1.26 1.40 13.18; N97 1.34 4.80 14.00; H98 1.05 5.76 14.14; H99 2.15 4.61 14.58; N103 1.12 1.45 14.88; H105 0.63 2.14 15.43; Ta106 2.28 0.09 15.71; Cl107 2.99 -2.21 15.46; Cl109 2.59 1.47 17.55; Cl110 4.62 0.53 15.40; Cl111 0.52 -0.86 16.92"}, "notes_on_the_results": {"doubts": ["At its path's end the HCl has given its proton to another atom, so its desorption energy includes its forming again."]}}], "rates": {"about": "Rates are by transition-state theory, from each named method's energies on r²SCAN+rVV10's structures, with a value for each temperature. The spread is the range of the methods' logarithms. rev-vdW-DF2 and optB88-vdW are close kin, so their agreement shows little. Gases are ideal, with their translation, rigid rotation, symmetry number and spin. Calculated vibrations are r²SCAN+rVV10's harmonic ones, of the whole molecule and of the surface's light atoms that it engages. A small imaginary one counts as real, and any under 50 cm⁻¹ is raised to that. Every site is taken to cover 0.2 nm², to match the calculated one, to ignore its neighbours and to trap each molecule that strikes it while it's empty. Desorption follows from that by detailed balance. “At once” marks a constant over kT/h, about 10¹³ s⁻¹, where this theory fails and no spread is given. A reaction's rate is how fast an unreacted site is converted for good, if that were its only reaction. A product can fall back until its by-product leaves, or until a further step uses it up, which is assumed to take a second. Only the time that a site spends unreacted is counted, so a rate can exceed that step's. The rate includes the wait for a molecule, so it can't exceed the collisions, and methods that all reach that limit may still differ on the barrier. Tunnelling, other conformers and a weakly bound molecule's free gliding are left out, so the spread isn't the whole error. These are single steps on an ideal face, and not rates of growth.", "celsius": [150, 250, 350, 450], "gas_pressure_Pa": 10, "log10_collisions_with_a_site_per_second": [4.1, 4.1, 4.0, 4.0], "the_whole_molecule": {"vibrations": "calculated", "entropy_of_adsorption_J_per_mol_K_at_250_C_and_1_bar": -202, "desorption": {"log10_prefactor_per_second_at_250_C": 18.4, "arrhenius_activation_energy_eV_at_250_C": {"r²SCAN+rVV10": 1.91, "rev-vdW-DF2": 1.7, "optB88-vdW": 1.91, "HSE06-D3(BJ)": 2.2, "ωB97M-V": 2.01}, "log10_rate_constant_per_second": {"r²SCAN+rVV10": [-4.3, 0.0, 3.0, 5.1], "rev-vdW-DF2": [-1.9, 2.0, 4.6, 6.5], "optB88-vdW": [-4.3, 0.0, 3.0, 5.1], "HSE06-D3(BJ)": [-7.8, -2.8, 0.6, 3.0], "ωB97M-V": [-5.5, -0.9, 2.2, 4.4], "spread": [5.9, 4.8, 4.0, 3.5]}}, "log10_share_of_sites_taken_if_it_did_not_react": {"r²SCAN+rVV10": [0.0, 0.0, 0.0, -1.1], "rev-vdW-DF2": [0.0, 0.0, -0.7, -2.5], "optB88-vdW": [0.0, 0.0, 0.0, -1.1], "HSE06-D3(BJ)": [0.0, 0.0, 0.0, 0.0], "ωB97M-V": [0.0, 0.0, 0.0, -0.5], "spread": [0.0, 0.0, 0.7, 2.5]}}, "reactions": [{"equation": "N–H* + TaCl₅ → N–TaCl₄* + HCl", "vibrations": "calculated", "over_its_transition_state_from_the_bound_molecule": {"log10_prefactor_per_second_at_250_C": 12.8, "arrhenius_activation_energy_eV_at_250_C": {"r²SCAN+rVV10": 0.88, "rev-vdW-DF2": 0.83, "optB88-vdW": 0.9, "HSE06-D3(BJ)": 0.98, "ωB97M-V": 1.02}, "log10_rate_constant_per_second": {"r²SCAN+rVV10": [2.3, 4.3, 5.7, 6.7], "rev-vdW-DF2": [3.0, 4.8, 6.1, 7.0], "optB88-vdW": [2.1, 4.1, 5.5, 6.5], "HSE06-D3(BJ)": [1.1, 3.4, 4.9, 6.0], "ωB97M-V": [0.6, 3.0, 4.5, 5.7], "spread": [2.4, 1.8, 1.6, 1.3]}}, "log10_reverse_rate_constant_per_second": {"r²SCAN+rVV10": [7.9, 8.8, 9.4, 9.9], "rev-vdW-DF2": [7.1, 8.2, 8.9, 9.4], "optB88-vdW": [6.9, 8.0, 8.7, 9.3], "HSE06-D3(BJ)": [6.3, 7.5, 8.3, 8.9], "ωB97M-V": [7.8, 8.7, 9.4, 9.8], "spread": [1.6, 1.3, 1.1, 1.0]}, "desorption_of_its_by_product": {"log10_prefactor_per_second_at_250_C": 16.1, "arrhenius_activation_energy_eV_at_250_C": {"r²SCAN+rVV10": 0.65, "rev-vdW-DF2": 0.67, "optB88-vdW": 0.7, "HSE06-D3(BJ)": 0.64, "ωB97M-V": 0.36}, "log10_rate_constant_per_second": {"r²SCAN+rVV10": [8.3, 9.8, 10.8, 11.6], "rev-vdW-DF2": [8.2, 9.7, 10.7, 11.5], "optB88-vdW": [7.9, 9.4, 10.5, 11.3], "HSE06-D3(BJ)": [8.5, 10.0, 11.0, 11.7], "ωB97M-V": [11.8, 12.6, "at once", "at once"], "spread": [3.9, 3.2, null, null]}}, "log10_chance_that_a_colliding_molecule_reacts_before_it_leaves": {"r²SCAN+rVV10": [0.0, 0.0, 0.0, 0.0], "rev-vdW-DF2": [0.0, 0.0, 0.0, -0.1], "optB88-vdW": [0.0, 0.0, 0.0, 0.0], "HSE06-D3(BJ)": [0.0, 0.0, 0.0, 0.0], "ωB97M-V": [0.0, 0.0, 0.0, 0.0], "spread": [0.0, 0.0, 0.0, 0.1]}, "log10_rate_per_site_per_second": {"r²SCAN+rVV10": [2.1, 3.9, 4.0, 4.0], "rev-vdW-DF2": [2.9, 4.0, 4.0, 3.9], "optB88-vdW": [2.0, 3.8, 4.0, 4.0], "HSE06-D3(BJ)": [1.1, 3.3, 4.0, 4.0], "ωB97M-V": [0.6, 2.9, 3.9, 4.0], "spread": [2.3, 1.1, 0.1, 0.1]}}]}, "notes_on_the_results": {"doubts": ["One of the face's protons moved to, or well towards, another atom under the bound molecule. The binding includes that, and no barrier to it was searched for."]}, "run_times": ["placing of the adsorbate's starts, by geometry alone: 2 s on 4 vCPUs (Intel Xeon).", "relaxations with a learned potential, and not DFT, 2 runs (111 atoms): 2 to 42 s each on one shared H100.", "anneals by molecular dynamics, and relaxations with a learned potential, and not DFT, 2 runs (109 to 111 atoms): 24 to 56 s each on one shared H100.", "search for poses with the learned potential PET-MAD-S 1.6.0 and D3 (111 atoms): 1,545 s on 16 vCPUs (AMD EPYC).", "r²SCAN+rVV10 relaxation, with the learned potential PET-MAD choosing the steps, 11 runs (105 to 111 atoms): 33 to 169 s each on 16 vCPUs (AMD EPYC, Intel Xeon).", "r²SCAN+rVV10 single point, with a search for lower electronic states, 10 runs (105 to 111 atoms): 36 to 212 s each on 16 vCPUs (AMD EPYC, Intel Xeon).", "r²SCAN+rVV10 relaxation of a molecule in the DFT code, with the learned potential PET-MAD choosing the steps, 2 runs (2 to 6 atoms): 21 to 28 s each on 8 vCPUs (AMD EPYC, Intel Xeon).", "r²SCAN+rVV10 single point of a molecule in the DFT code, with a search for lower electronic states, 2 runs (2 to 6 atoms): 31 to 33 s each on 8 vCPUs (AMD EPYC, Intel Xeon).", "search for the step's paths with the learned potential PET-MAD and D3(BJ) (111 atoms): 6,693 s on 16 vCPUs (AMD EPYC).", "first guesses at the step's saddles with the learned potential PET-MAD and D3(BJ) (111 atoms): 552 s on 16 vCPUs (AMD EPYC).", "searches for saddles and their ends with a learned potential, and not DFT, 3 runs (111 atoms): 37 to 373 s each on one shared H100.", "turning groups about their bonds, with no energies: 3 s on 4 vCPUs (AMD EPYC).", "checks of the proposed structures with the learned potential PET-MAD and D3(BJ) (111 atoms): 479 s on 8 vCPUs (AMD EPYC).", "r²SCAN+rVV10 search for saddles and their ends in the DFT code, with the learned potential PET-MAD choosing the steps (111 atoms): 1,445 s on 32 vCPUs (Intel Xeon).", "rev-vdW-DF2 single point of a molecule in the DFT code, with a search for lower electronic states, 2 runs (2 to 6 atoms): 18 to 30 s each on 8 vCPUs (Intel Xeon).", "optB88-vdW single point of a molecule in the DFT code, with a search for lower electronic states, 2 runs (2 to 6 atoms): 18 to 28 s each on 8 vCPUs (Intel Xeon).", "HSE06-D3(BJ) single point of a molecule in the DFT code, with a search for lower electronic states, 2 runs (2 to 6 atoms): 17 to 43 s each on 8 vCPUs (Intel Xeon).", "ωB97M-V single point of a molecule in the DFT code, with a search for lower electronic states, 2 runs (2 to 6 atoms): 50 to 98 s each on 8 vCPUs (Intel Xeon).", "rev-vdW-DF2 single point, with a search for lower electronic states, 2 runs (105 to 111 atoms): 24 to 92 s each on 16 vCPUs (AMD EPYC, Intel Xeon).", "optB88-vdW single point, with a search for lower electronic states, 2 runs (105 to 111 atoms): 27 to 33 s each on 16 vCPUs (AMD EPYC).", "HSE06-D3(BJ) single point, with a search for lower electronic states (105 atoms): 12 s on one H200.", "ωB97M-V single point, with a search for lower electronic states (105 atoms): 26 s on one H200.", "rev-vdW-DF2 single points on 6 structures in the DFT code, with a search for lower electronic states (111 atoms): 291 s on 16 vCPUs (AMD EPYC).", "optB88-vdW single points on 6 structures in the DFT code, with a search for lower electronic states (111 atoms): 662 s on 16 vCPUs (Intel Xeon).", "HSE06-D3(BJ) single points on 6 structures in the DFT code, with a search for lower electronic states (111 atoms): 701 s on 16 vCPUs (AMD EPYC).", "ωB97M-V single points on 6 structures in the DFT code, with a search for lower electronic states (111 atoms): 2,587 s on 16 vCPUs (AMD EPYC).", "r²SCAN+rVV10 force constants by finite differences in the DFT code, 8 runs (105 to 111 atoms): 253 to 745 s each on 16 vCPUs (AMD EPYC, Intel Xeon).", "r²SCAN+rVV10 force constants by finite differences in the DFT code, 2 runs (2 to 6 atoms): 57 to 379 s each on 8 vCPUs (Intel Xeon).", "HSE06-D3(BJ) single point, with a search for lower electronic states (111 atoms): 263 s on 16 vCPUs (Intel Xeon).", "ωB97M-V single point, with a search for lower electronic states (111 atoms): 1,425 s on 16 vCPUs (Intel Xeon)."]}